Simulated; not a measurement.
{"subject": "A step of wet etching: the Si–N bond of Si(NHSiH₃)₂(OH)–NHSiH₃, attacked in water by OH⁻ with N(CH₃)₄⁺, with 3 further water molecules", "context": "The cluster is a free molecule that stands for one site of silicon nitride, with no lattice to hold it. The etchant is met in concentrated TMAH. Clusters and etchants are crossed systematically, so this needn't be a workable etch, and one step's rate isn't a film's etch rate.", "cluster_smiles": "O[Si:1](N[SiH3])(N[SiH3])[NH:2][SiH3]", "etchant_smiles": "[OH-:3].C[N+](C)(C)C", "numbered_atoms": "1 is the centre, 2 leaves it, and 3 or an atom like it attacks. Protons on N, O, S and halogens are free to move, so the names are of the starting forms.", "total_charge": 0, "method": {"search": "A learned potential (OrbMol-v2), with a correction for the solvent that we fitted to DFT, searched at random for the complexes, intermediates and saddles, with protons passing directly or by way of the other molecules. It kept only paths on which the named etchant breaks the named bond, though a water may bind the centre too, and which leave the cluster's other bonds whole. So an attack by another of the molecules, on another bond or on a capping group may be faster. Most of that search ran on a quicker network that we taught to copy the potential, which then refined the lowest. All structures are closed shells, so no path by way of radicals, or of the solid's own electrons and holes, was searched.", "structures_and_vibrations": "B3LYP-D4 in PySCF, in a C-PCM continuum of water with SMD's radii (but at least 2 Å for metals), then converged the lowest candidates, followed each saddle downhill to both its ends by relaxations in short steps, and gave the vibrations, by differences of its forces. Its basis is def2-SVP on H to F, and def2-TZVP on heavier atoms without the main groups' f functions, with diffuse functions on N, chalcogens and halogens. Every structure, vibration and energy here is from DFT or beyond. ", "energies": "Final energies are single points by PySCF, in the def2-TZVPD basis with density fitting, in SMD's continuum of water at 25 °C, with SMD18's radii for Br and I and at least 2 Å for each metal. Elements past Kr have def2's scalar-relativistic core potentials, and there is no other relativity, no spin–orbit coupling and no counterpoise correction. The second continuum is C-PCM, with 1.2 times the van der Waals radii (1.32 Å for H, and at least 2.4 Å for metals) and no surface tensions. The values in a vacuum are on the same structures. There most ions with two or more negative charges don't bind their last electrons, which only the basis holds in. CCSD(T) is a composite estimate of its basis limit in a vacuum, with ωB97M-V's solvation energy added: Hartree–Fock in quadruple zeta, MP2's correlation extrapolated from triple and quadruple zeta (both by PySCF), and Psi4's DLPNO-CCSD(T) less its local MP2 in triple zeta, with its normal cut-offs, but for a tight one on pairs and looser ones on triples. The bases are jun-cc-pV(n+d)Z for H, B to F and Al to Cl, cc-pwCVnZ for the d block, and aug-cc-pwCVnZ less its highest diffuse shell for the heavier p block, with core potentials from Cu on. The d block's outer cores and the heavier p block's d shells are correlated, and other cores are frozen. On 14 small reactions of ours, the local approximation was 0.014 eV (0.6% of their mean size) from canonical CCSD(T) on average, and at most 0.04 eV (3%), and bound every complex a little too weakly.", "charges_and_bond_orders": "Charges, Wiberg's bond orders (both in intrinsic atomic orbitals) and frontier levels are ωB97M-V's in SMD. Atoms are numbered by their lines in that point's own structure, and angles are in degrees.", "free_energies": "A free energy adds to each method's energy the zero-point and thermal terms of a rigid rotor and harmonic oscillator, with Grimme's free-rotor entropy for soft modes, at 1 mol/L. Each state is the lowest arrangement that was found for it, with no symmetry number or entropy of conformers, so values are for one bond. Changes of conformer and of hydrogen bonds, the moves of protons away from an intermediate's centre or within the reactants' and products' complexes, and a metal's uptake of water are all taken to be fast.", "barriers_and_rates": "The barrier is the largest rise in free energy along the path, from the separate reactants, their complex, or any intermediate that is reached before that rise's top. B3LYP-D4, with estimated thermal terms, judges which minima off the path are so reached. But where such a minimum seemed deep enough to raise the barrier, and its way in lay within about 30 kJ/mol of that top, ωB97M-V at 25 °C settles it for all methods. Every method's barrier is along the path that is lowest by ωB97M-V, which needn't be its own lowest. Rates are Eyring's, with no tunnelling or recrossing. The continuum is that of pure water at 25 °C at every temperature, which is a rough stand-in for a hot or concentrated bath, and its own entropy is counted in the energy. Bringing molecules together costs a gas's entropy here, so a barrier from the separate reactants probably grows too fast with temperature, by roughly 15 kJ/mol in 100 K, and these rates give no reliable activation energy."}, "known_errors": "These calculations missed their check against measurements, in every method. On 31 measured rates of molecules in water, ωB97M-V's barriers are 13 kJ/mol (17%) off on average, which is over a hundredfold in rate. It orders 49 of 53 clearly different pairs of molecules' rates rightly, but its differences are about as far off as the measured ones are large. Against 19 etch rates of Si, Ge and their compounds, each taken as one site's barrier, it's 27 kJ/mol (30%) off, and orders only 16 of 21 clear pairs rightly, so it doesn't predict selectivities. Its 22 activation energies are 30 kJ/mol (51%) too low on average. No molecule tested an oxidation, fluoride's attack on Si, or any bond of Si or Ge but Si–O, and nothing tested HfO₂, ZrO₂, a low-k film or any III–V compound but AlN. For Si–N bonds, ωB97M-V's barriers are 38 kJ/mol (40%) too low on average against six etch rates of silicon nitride, and they wrongly make it faster than silica in dilute HF. Water's own path also runs in such a bath, so a barrier above water's doesn't mean that this etchant slows the step. In our own tests, three new searches in place of the one, with an earlier and less thorough way of following them up, moved 102 barriers by 4 kJ/mol (6%) on average, 13 of them by over 10, and by at most 26. Converging and vibrating the structures again in a triple-zeta basis on every atom moved 21 smaller cases' barriers by 1.2 kJ/mol (1.4%) on average, and by at most 4. The forces leave out the grid's response. Adding it, on a finer grid, moved 34 structures' free energies by 0.3 kJ/mol on average (0.4% of a typical barrier), and by at most 3.", "separate_reactants": {"about": "The zero of every level is the cluster alone at 1 mol/L, and the etchant together with its waters at 1 mol/L, each in the continuum. That leaves out the coming together of C₄H₁₂N⁺ and OH⁻ from a dilute bath, whose free energy is +6 kJ/mol by ωB97M-V at 1 mol/L, from three waters round each.", "cluster": {"centre": "Si2", "centre's_charge": 1.81, "centre's_neighbours": [{"atoms": "Si2–N7", "group": "NH(Si), which leaves", "length_ang": 1.717, "bond_order": 0.75, "charge": -1.2, "hydrogen_bonds_accepted": 0}, {"atoms": "Si2–O1", "group": "OH", "length_ang": 1.654, "bond_order": 0.74, "charge": -0.91, "hydrogen_bonds_accepted": 0, "angle_from_the_leaving_atom": 113}, {"atoms": "Si2–N3", "group": "NH(Si)", "length_ang": 1.715, "bond_order": 0.76, "charge": -1.2, "hydrogen_bonds_accepted": 0, "angle_from_the_leaving_atom": 108}, {"atoms": "Si2–N5", "group": "NH(Si)", "length_ang": 1.712, "bond_order": 0.77, "charge": -1.2, "hydrogen_bonds_accepted": 0, "angle_from_the_leaving_atom": 109}], "highest_filled_eV": -9.811, "lowest_empty_eV": 0.802}, "etchant_with_its_waters": {"molecules": "C₄H₁₂N⁺ + OH⁻ + 3 H₂O", "highest_filled_eV": -9.823}}, "mechanism": "associative: the centre takes a new group, and the bond breaks afterwards", "lowest_path_found": [{"point": "the reactants' complex", "molecules": "Si₄H₁₂N₃O⁻ + C₄H₁₂N⁺ + 4 H₂O", "free_energy_at_25_C_kJ_per_mol": {"ωB97M-V": -16.4, "PBE0-D3(BJ)": -17.3, "r²SCAN-D4": -17.9, "LC-ωPBE-D3(BJ)": -14.5, "ωB97M-V in C-PCM": -18.8}, "energy_without_thermal_terms_by_ωB97M-V_kJ_per_mol": -81.7, "centre": "Si2", "centre's_charge": 1.75, "centre's_neighbours": [{"atoms": "Si2–N7", "group": "NH(Si), which leaves", "length_ang": 1.737, "bond_order": 0.71, "charge": -1.19, "hydrogen_bonds_accepted": 0}, {"atoms": "Si2–O1", "group": "O", "length_ang": 1.6, "bond_order": 0.92, "charge": -1.01, "hydrogen_bonds_accepted": 3, "angle_from_the_leaving_atom": 113}, {"atoms": "Si2–N3", "group": "NH(Si)", "length_ang": 1.736, "bond_order": 0.71, "charge": -1.2, "hydrogen_bonds_accepted": 0, "angle_from_the_leaving_atom": 106}, {"atoms": "Si2–N5", "group": "NH(Si)", "length_ang": 1.734, "bond_order": 0.71, "charge": -1.19, "hydrogen_bonds_accepted": 0, "angle_from_the_leaving_atom": 105}], "imaginary_modes_counted_as_real_per_cm": ["14i"]}, {"point": "saddle 1", "what": "Between the two ends of its descents, Si2–O9 forms.", "unstable_mode_per_cm": "132i", "that_mode_mostly_changes": ["Si2–O9"], "free_energy_at_25_C_kJ_per_mol": {"ωB97M-V": 39.8, "PBE0-D3(BJ)": 45.9, "r²SCAN-D4": 39.8, "LC-ωPBE-D3(BJ)": 46.1, "ωB97M-V in C-PCM": 32.7}, "energy_without_thermal_terms_by_ωB97M-V_kJ_per_mol": -34.2, "centre": "Si2", "centre's_charge": 1.75, "centre's_neighbours": [{"atoms": "Si2–N7", "group": "NH(Si), which leaves", "length_ang": 1.724, "bond_order": 0.76, "charge": -1.18, "hydrogen_bonds_accepted": 0}, {"atoms": "Si2–O1", "group": "OH", "length_ang": 1.67, "bond_order": 0.71, "charge": -0.91, "hydrogen_bonds_accepted": 0, "angle_from_the_leaving_atom": 117}, {"atoms": "Si2–N3", "group": "NH(Si)", "length_ang": 1.753, "bond_order": 0.69, "charge": -1.18, "hydrogen_bonds_accepted": 0, "angle_from_the_leaving_atom": 102}, {"atoms": "Si2–N5", "group": "NH(Si)", "length_ang": 1.723, "bond_order": 0.76, "charge": -1.17, "hydrogen_bonds_accepted": 0, "angle_from_the_leaving_atom": 117}, {"atoms": "Si2–O9", "group": "OH", "length_ang": 2.504, "bond_order": 0.17, "charge": -0.91, "hydrogen_bonds_accepted": 2, "angle_from_the_leaving_atom": 81}]}, {"point": "intermediate 1", "what": "an adduct", "molecules": "Si₄H₁₄N₃O₂⁻ + C₄H₁₂N⁺ + 3 H₂O", "free_energy_at_25_C_kJ_per_mol": {"ωB97M-V": 12.4, "PBE0-D3(BJ)": 20.1, "r²SCAN-D4": 15.5, "LC-ωPBE-D3(BJ)": 17.0, "ωB97M-V in C-PCM": 4.9}, "energy_without_thermal_terms_by_ωB97M-V_kJ_per_mol": -70.8, "centre": "Si2", "centre's_charge": 1.72, "centre's_neighbours": [{"atoms": "Si2–N7", "group": "NH(Si), which leaves", "length_ang": 1.755, "bond_order": 0.71, "charge": -1.17, "hydrogen_bonds_accepted": 0}, {"atoms": "Si2–O1", "group": "OH", "length_ang": 1.813, "bond_order": 0.5, "charge": -0.88, "hydrogen_bonds_accepted": 1, "angle_from_the_leaving_atom": 91}, {"atoms": "Si2–N3", "group": "NH(Si)", "length_ang": 1.76, "bond_order": 0.72, "charge": -1.17, "hydrogen_bonds_accepted": 0, "angle_from_the_leaving_atom": 122}, {"atoms": "Si2–N5", "group": "NH(Si)", "length_ang": 1.776, "bond_order": 0.68, "charge": -1.15, "hydrogen_bonds_accepted": 1, "angle_from_the_leaving_atom": 118}, {"atoms": "Si2–O9", "group": "OH", "length_ang": 1.816, "bond_order": 0.5, "charge": -0.88, "hydrogen_bonds_accepted": 1, "angle_from_the_leaving_atom": 89}]}, {"point": "saddle 2", "what": "Between the two ends of its descents, H45 moves from O15 to N7.", "unstable_mode_per_cm": "1069i", "that_mode_mostly_changes": ["O15–H45", "N7–H45"], "free_energy_at_25_C_kJ_per_mol": {"ωB97M-V": 44.3, "PBE0-D3(BJ)": 45.3, "r²SCAN-D4": 37.0, "LC-ωPBE-D3(BJ)": 45.7, "ωB97M-V in C-PCM": 44.5}, "energy_without_thermal_terms_by_ωB97M-V_kJ_per_mol": -37.8, "centre": "Si2", "centre's_charge": 1.73, "centre's_neighbours": [{"atoms": "Si2–N7", "group": "NH₂(Si), which leaves", "length_ang": 1.951, "bond_order": 0.48, "charge": -1.04, "hydrogen_bonds_accepted": 0}, {"atoms": "Si2–O1", "group": "OH", "length_ang": 1.777, "bond_order": 0.55, "charge": -0.92, "hydrogen_bonds_accepted": 0, "angle_from_the_leaving_atom": 177}, {"atoms": "Si2–N3", "group": "NH(Si)", "length_ang": 1.751, "bond_order": 0.73, "charge": -1.17, "hydrogen_bonds_accepted": 0, "angle_from_the_leaving_atom": 91}, {"atoms": "Si2–N5", "group": "NH(Si)", "length_ang": 1.75, "bond_order": 0.72, "charge": -1.17, "hydrogen_bonds_accepted": 0, "angle_from_the_leaving_atom": 90}, {"atoms": "Si2–O9", "group": "OH", "length_ang": 1.716, "bond_order": 0.64, "charge": -0.87, "hydrogen_bonds_accepted": 1, "angle_from_the_leaving_atom": 85}], "other_changing_bonds": [{"atoms": "N7–H45", "length_ang": 1.282, "bond_order": 0.45}, {"atoms": "O15–H45", "length_ang": 1.243, "bond_order": 0.41}]}, {"point": "intermediate 2", "what": "an adduct", "molecules": "Si₄H₁₅N₃O₂ + C₄H₁₂N⁺ + OH⁻ + 2 H₂O", "free_energy_at_25_C_kJ_per_mol": {"ωB97M-V": 38.8, "PBE0-D3(BJ)": 43.9, "r²SCAN-D4": 37.3, "LC-ωPBE-D3(BJ)": 41.5, "ωB97M-V in C-PCM": 40.3}, "energy_without_thermal_terms_by_ωB97M-V_kJ_per_mol": -47.7, "note": "It's the same molecule as intermediate 3, but for its conformer and any protons away from the centre, with a like group named as the one that leaves. So no saddle need be crossed between them.", "centre": "Si2", "centre's_charge": 1.74, "centre's_neighbours": [{"atoms": "Si2–N7", "group": "NH₂(Si), which leaves", "length_ang": 2.049, "bond_order": 0.4, "charge": -0.95, "hydrogen_bonds_accepted": 0}, {"atoms": "Si2–O1", "group": "OH", "length_ang": 1.752, "bond_order": 0.57, "charge": -0.91, "hydrogen_bonds_accepted": 0, "angle_from_the_leaving_atom": 177}, {"atoms": "Si2–N3", "group": "NH(Si)", "length_ang": 1.74, "bond_order": 0.74, "charge": -1.17, "hydrogen_bonds_accepted": 0, "angle_from_the_leaving_atom": 89}, {"atoms": "Si2–N5", "group": "NH(Si)", "length_ang": 1.738, "bond_order": 0.75, "charge": -1.17, "hydrogen_bonds_accepted": 0, "angle_from_the_leaving_atom": 89}, {"atoms": "Si2–O9", "group": "OH", "length_ang": 1.704, "bond_order": 0.65, "charge": -0.87, "hydrogen_bonds_accepted": 1, "angle_from_the_leaving_atom": 83}], "imaginary_modes_counted_as_real_per_cm": ["28i"]}, {"point": "saddle 3", "what": "Between the two ends of its descents, Si2–N7 breaks.", "unstable_mode_per_cm": "130i", "that_mode_mostly_changes": ["Si2–N7"], "free_energy_at_25_C_kJ_per_mol": {"ωB97M-V": 37.5, "PBE0-D3(BJ)": 44.7, "r²SCAN-D4": 37.9, "LC-ωPBE-D3(BJ)": 44.8, "ωB97M-V in C-PCM": 39.2}, "energy_without_thermal_terms_by_ωB97M-V_kJ_per_mol": -38.4, "note": "By ωB97M-V, with the thermal terms, it lies under a neighbouring minimum, and so is no barrier from that side.", "centre": "Si2", "centre's_charge": 1.79, "centre's_neighbours": [{"atoms": "Si2–N7", "group": "NH₂(Si), which leaves", "length_ang": 2.549, "bond_order": 0.17, "charge": -0.99, "hydrogen_bonds_accepted": 0}, {"atoms": "Si2–O1", "group": "OH", "length_ang": 1.693, "bond_order": 0.66, "charge": -0.91, "hydrogen_bonds_accepted": 0, "angle_from_the_leaving_atom": 177}, {"atoms": "Si2–N3", "group": "NH(Si)", "length_ang": 1.72, "bond_order": 0.77, "charge": -1.18, "hydrogen_bonds_accepted": 0, "angle_from_the_leaving_atom": 82}, {"atoms": "Si2–N5", "group": "NH(Si)", "length_ang": 1.72, "bond_order": 0.76, "charge": -1.19, "hydrogen_bonds_accepted": 0, "angle_from_the_leaving_atom": 81}, {"atoms": "Si2–O9", "group": "OH", "length_ang": 1.673, "bond_order": 0.69, "charge": -0.87, "hydrogen_bonds_accepted": 1, "angle_from_the_leaving_atom": 77}]}, {"point": "the products' complex", "molecules": "Si₃H₉N₂O₂⁻ + C₄H₁₂N⁺ + SiH₅N + 3 H₂O", "free_energy_at_25_C_kJ_per_mol": {"ωB97M-V": -40.9, "PBE0-D3(BJ)": -38.9, "r²SCAN-D4": -46.1, "LC-ωPBE-D3(BJ)": -35.2, "ωB97M-V in C-PCM": -45.2}, "energy_without_thermal_terms_by_ωB97M-V_kJ_per_mol": -103.6, "centre": "Si2", "centre's_charge": 1.77, "centre's_neighbours": [{"atoms": "Si2–N7", "group": "NH₂(Si), which leaves", "length_ang": 3.76, "bond_order": 0, "charge": -1.01, "hydrogen_bonds_accepted": 1}, {"atoms": "Si2–O1", "group": "O", "length_ang": 1.602, "bond_order": 0.91, "charge": -1.03, "hydrogen_bonds_accepted": 3}, {"atoms": "Si2–N3", "group": "NH(Si)", "length_ang": 1.737, "bond_order": 0.72, "charge": -1.19, "hydrogen_bonds_accepted": 0}, {"atoms": "Si2–N5", "group": "NH(Si)", "length_ang": 1.739, "bond_order": 0.72, "charge": -1.2, "hydrogen_bonds_accepted": 0}, {"atoms": "Si2–O17", "group": "OH", "length_ang": 1.659, "bond_order": 0.73, "charge": -0.94, "hydrogen_bonds_accepted": 0}]}], "barrier": {"at_25_C_kJ_per_mol": {"ωB97M-V": 60.7, "PBE0-D3(BJ)": 63.2, "r²SCAN-D4": 57.7, "LC-ωPBE-D3(BJ)": 60.6, "ωB97M-V in C-PCM": 63.3}, "range_over_the_methods_kJ_per_mol": 5.6, "that_range_as_percent_of_ωB97M-V's_barrier": 9, "by_ωB97M-V_it_runs": "from the reactants' complex to saddle 2", "its_parts_by_ωB97M-V_kJ_per_mol": {"energy_in_a_vacuum": 113.3, "the_continuum": -69.4, "zero_point_energy": 2.5, "thermal_enthalpy": -9.2, "minus_T_times_entropy": 23.6}, "the_same_rise_by_the_structures'_B3LYP-D4_kJ_per_mol": 80.8}, "rates": [{"celsius": 25, "barrier_by_ωB97M-V_kJ_per_mol": 60.7, "log10_of_the_rate_per_second_with_1_mol_per_L_of_etchant_with_its_parts_together": {"ωB97M-V": 2.2, "PBE0-D3(BJ)": 1.7, "r²SCAN-D4": 2.7, "LC-ωPBE-D3(BJ)": 2.2, "ωB97M-V in C-PCM": 1.7}}, {"celsius": 80, "barrier_by_ωB97M-V_kJ_per_mol": 63.8, "log10_of_the_rate_per_second_with_1_mol_per_L_of_etchant_with_its_parts_together": {"ωB97M-V": 3.4, "PBE0-D3(BJ)": 3.1, "r²SCAN-D4": 4.1, "LC-ωPBE-D3(BJ)": 3.5, "ωB97M-V in C-PCM": 3.0}}], "another_path": {"mechanism": "associative: the centre takes a new group, and the bond breaks afterwards", "points": ["the reactants' complex", "saddle 1", "intermediate 1", {"point": "saddle 4", "what": "Between the two ends of its descents, H23 moves from O9 to N5.", "unstable_mode_per_cm": "1074i", "that_mode_mostly_changes": ["O9–H23", "N5–H23"], "free_energy_at_25_C_kJ_per_mol": {"ωB97M-V": 45.6, "PBE0-D3(BJ)": 45.5, "r²SCAN-D4": 37.9, "LC-ωPBE-D3(BJ)": 46.3, "ωB97M-V in C-PCM": 46.5}, "energy_without_thermal_terms_by_ωB97M-V_kJ_per_mol": -34.8, "centre": "Si2", "centre's_charge": 1.73, "centre's_neighbours": [{"atoms": "Si2–N7", "group": "NH(Si), which leaves", "length_ang": 1.751, "bond_order": 0.73, "charge": -1.17, "hydrogen_bonds_accepted": 0}, {"atoms": "Si2–O1", "group": "OH", "length_ang": 1.716, "bond_order": 0.64, "charge": -0.87, "hydrogen_bonds_accepted": 1, "angle_from_the_leaving_atom": 120}, {"atoms": "Si2–N3", "group": "NH(Si)", "length_ang": 1.751, "bond_order": 0.72, "charge": -1.17, "hydrogen_bonds_accepted": 0, "angle_from_the_leaving_atom": 121}, {"atoms": "Si2–N5", "group": "NH₂(Si)", "length_ang": 1.947, "bond_order": 0.48, "charge": -1.03, "hydrogen_bonds_accepted": 0, "angle_from_the_leaving_atom": 92}, {"atoms": "Si2–O17", "group": "OH", "length_ang": 1.779, "bond_order": 0.54, "charge": -0.91, "hydrogen_bonds_accepted": 0, "angle_from_the_leaving_atom": 88}], "other_changing_bonds": [{"atoms": "N5–H23", "length_ang": 1.281, "bond_order": 0.45}, {"atoms": "O9–H23", "length_ang": 1.246, "bond_order": 0.41}]}, {"point": "intermediate 3", "what": "an adduct", "molecules": "Si₄H₁₅N₃O₂ + C₄H₁₂N⁺ + OH⁻ + 2 H₂O", "free_energy_at_25_C_kJ_per_mol": {"ωB97M-V": 37.7, "PBE0-D3(BJ)": 41.7, "r²SCAN-D4": 36.7, "LC-ωPBE-D3(BJ)": 40.0, "ωB97M-V in C-PCM": 40.3}, "energy_without_thermal_terms_by_ωB97M-V_kJ_per_mol": -48.0, "note": "It's the same molecule as intermediate 2, but for its conformer and any protons away from the centre, with a like group named as the one that leaves. So no saddle need be crossed between them.", "centre": "Si2", "centre's_charge": 1.74, "centre's_neighbours": [{"atoms": "Si2–N7", "group": "NH(Si), which leaves", "length_ang": 1.741, "bond_order": 0.74, "charge": -1.17, "hydrogen_bonds_accepted": 0}, {"atoms": "Si2–O1", "group": "OH", "length_ang": 1.703, "bond_order": 0.65, "charge": -0.88, "hydrogen_bonds_accepted": 1, "angle_from_the_leaving_atom": 120}, {"atoms": "Si2–N3", "group": "NH(Si)", "length_ang": 1.738, "bond_order": 0.74, "charge": -1.17, "hydrogen_bonds_accepted": 0, "angle_from_the_leaving_atom": 122}, {"atoms": "Si2–N5", "group": "NH₂(Si)", "length_ang": 2.051, "bond_order": 0.39, "charge": -0.95, "hydrogen_bonds_accepted": 0, "angle_from_the_leaving_atom": 89}, {"atoms": "Si2–O17", "group": "OH", "length_ang": 1.749, "bond_order": 0.58, "charge": -0.91, "hydrogen_bonds_accepted": 0, "angle_from_the_leaving_atom": 90}]}, "intermediate 2", "saddle 3", "the products' complex"], "barrier_at_25_C_kJ_per_mol": {"ωB97M-V": 62.0, "PBE0-D3(BJ)": 63.2, "r²SCAN-D4": 57.7, "LC-ωPBE-D3(BJ)": 60.8, "ωB97M-V in C-PCM": 65.3}}, "net_reaction": {"about": "That bond's reaction with the neutral reagent, between separate molecules in the continuum with no explicit water, each at 1 mol/L but for water, which is pure. Against eight measured equilibria, ωB97M-V's net reactions are 28 kJ/mol (109%) too favourable for the four in which HF replaces a borate's OH, and 6 (47%) off on average for the rest.", "smiles": "O + O[Si](N[SiH3])(N[SiH3])N[SiH3] >> N[SiH3] + O[Si](O)(N[SiH3])N[SiH3]", "free_energy_at_25_C_kJ_per_mol": {"ωB97M-V": -36.5, "PBE0-D3(BJ)": -31.5, "r²SCAN-D4": -39.7, "LC-ωPBE-D3(BJ)": -28.9, "CCSD(T)": -36.4, "ωB97M-V in C-PCM": -41.7}, "energy_without_thermal_terms_by_ωB97M-V_kJ_per_mol": -18.3}, "other_saddles_or_held_points": {"about": "These are the structures' own B3LYP-D4 energies, with no thermal terms, above the reactants' complex. None is on the paths above.", "list": [{"between": ["the products' complex", "intermediate 1"], "is_a_saddle": true, "energy_kJ_per_mol": 70.0, "changing_bonds_ang": ["Si–N 1.99", "N–H 1.25", "O–H 1.27"]}]}, "starts_in_the_search": 8940, "series": ["Si(OH)–NHSiH₃, with NHSiH₃ or OSiH₃ on the centre, in which what changes is the number of OSiH₃ groups on the centre", "Si(OH)–NHSiH₃, with OH or NHSiH₃ on the centre, in which what changes is the number of NHSiH₃ groups on the centre", "Si(NHSiH₃)₂(OH)–NHSiH₃ with each etchant"], "structures_ang": {"the separate cluster": ["O -1.642 1.956 1.097", "Si -0.668 0.777 0.466", "N 0.678 0.468 1.483", "Si 1.317 -1.089 1.892", "N -0.124 1.355 -1.051", "Si 1.510 1.366 -1.620", "N -1.495 -0.709 0.227", "Si -1.572 -1.609 -1.249", "H -2.091 1.777 1.937", "H 1.152 1.270 1.901", "H 2.598 -0.873 2.610", "H 1.571 -1.911 0.683", "H 0.411 -1.870 2.775", "H -0.816 1.770 -1.677", "H 2.138 0.027 -1.495", "H 1.485 1.760 -3.050", "H 2.373 2.328 -0.883", "H -2.014 -1.101 1.014", "H -2.256 -2.893 -0.956", "H -2.333 -0.905 -2.315", "H -0.219 -1.894 -1.790"], "the reactants' complex": ["O 1.629 -0.653 0.452", "Si 0.996 -1.274 -0.880", "N 1.049 -0.180 -2.227", "Si -0.229 0.139 -3.336", "N -0.669 -1.729 -0.712", "Si -1.358 -3.256 -1.108", "N 1.815 -2.715 -1.400", "Si 2.414 -3.041 -2.981", "O 0.442 -0.678 2.785", "C -2.907 0.840 1.028", "N -2.134 2.120 1.128", "C -2.919 3.228 0.493", "C -0.821 1.969 0.420", "C -1.889 2.442 2.572", "O 1.751 1.769 3.274", "O 3.865 -1.714 1.408", "O 2.611 1.771 0.590", "H 0.871 -0.720 1.871", "H 1.891 0.385 -2.340", "H -1.383 0.858 -2.728", "H 0.310 0.999 -4.423", "H -0.775 -1.101 -3.943", "H -1.296 -1.062 -0.266", "H -2.823 -3.169 -0.868", "H -0.833 -4.378 -0.282", "H -1.140 -3.634 -2.528", "H 2.058 -3.399 -0.684", "H 3.513 -2.128 -3.403", "H 2.953 -4.427 -2.990", "H 1.356 -2.943 -4.019", "H 0.814 -1.429 3.270", "H -2.326 0.045 1.509", "H -3.064 0.610 -0.033", "H -3.868 0.972 1.538", "H -2.339 4.155 0.574", "H -3.874 3.326 1.023", "H -3.089 2.973 -0.559", "H -0.266 2.910 0.512", "H -1.020 1.743 -0.633", "H -0.262 1.152 0.884", "H -1.315 1.621 3.017", "H -2.858 2.550 3.073", "H -1.321 3.377 2.628", "H 2.113 1.869 2.365", "H 1.267 0.915 3.223", "H 4.218 -2.287 0.712", "H 3.023 -1.334 1.018", "H 2.248 0.835 0.481", "H 3.570 1.681 0.495"], "saddle 1": ["O -3.194 -1.541 -0.037", "Si -1.641 -0.986 -0.299", "N -1.024 -2.413 -1.108", "Si -1.845 -3.873 -1.492", "N -0.627 -0.882 1.091", "Si 0.263 -2.191 1.767", "N -1.444 0.230 -1.504", "Si -1.116 -0.047 -3.171", "O -2.701 0.937 0.904", "C 2.512 -0.303 -1.059", "N 2.728 1.096 -0.568", "C 2.443 1.157 0.903", "C 4.147 1.502 -0.822", "C 1.802 2.026 -1.295", "O -0.495 1.433 3.724", "O -3.003 0.204 3.357", "O -0.849 2.697 1.246", "H -3.681 -0.882 0.485", "H -0.045 -2.390 -1.390", "H -0.887 -4.765 -2.197", "H -2.347 -4.599 -0.294", "H -3.018 -3.665 -2.385", "H -0.729 -0.065 1.687", "H -0.564 -3.401 2.032", "H 0.821 -1.728 3.065", "H 1.399 -2.631 0.916", "H -1.654 1.186 -1.227", "H -2.116 -0.927 -3.835", "H 0.218 -0.654 -3.418", "H -1.146 1.274 -3.855", "H -3.441 1.329 0.419", "H 1.473 -0.581 -0.856", "H 2.713 -0.331 -2.136", "H 3.195 -0.970 -0.521", "H 2.600 2.186 1.246", "H 3.126 0.471 1.417", "H 1.404 0.852 1.064", "H 4.288 2.527 -0.459", "H 4.337 1.448 -1.901", "H 4.807 0.812 -0.283", "H 0.772 1.705 -1.103", "H 2.026 1.971 -2.367", "H 1.965 3.043 -0.920", "H -1.366 0.975 3.722", "H -0.520 1.953 2.889", "H -2.972 0.510 2.379", "H -3.723 0.708 3.763", "H -1.276 3.558 1.355", "H -1.616 2.034 1.072"], "intermediate 1": ["O 1.207 -1.676 -1.425", "Si 0.630 0.031 -1.232", "N -1.050 -0.496 -1.238", "Si -1.728 -2.060 -1.424", "N 1.449 0.424 -2.758", "Si 1.953 2.034 -3.136", "N 1.540 0.207 0.259", "Si 2.802 -0.799 0.834", "O 0.116 1.767 -1.087", "C -1.917 1.015 1.972", "N -1.389 0.080 3.018", "C -0.167 0.675 3.651", "C -1.033 -1.231 2.383", "C -2.437 -0.139 4.067", "O 1.257 -2.809 -3.906", "O -0.253 -0.485 -4.841", "O 0.613 3.516 0.854", "H 0.941 -2.288 -0.726", "H -1.736 0.225 -1.026", "H -3.184 -1.959 -1.124", "H -1.154 -3.073 -0.494", "H -1.602 -2.630 -2.793", "H 2.092 -0.294 -3.092", "H 2.682 2.750 -2.054", "H 2.908 1.921 -4.279", "H 0.843 2.904 -3.599", "H -0.651 2.007 -1.624", "H 3.372 -0.155 2.051", "H 3.926 -0.995 -0.124", "H 2.347 -2.159 1.237", "H 0.717 -2.154 -4.390", "H -1.142 1.166 1.215", "H -2.806 0.562 1.519", "H -2.174 1.966 2.454", "H -0.442 1.634 4.104", "H 0.589 0.823 2.873", "H 0.201 -0.020 4.415", "H -0.634 -1.895 3.159", "H -0.282 -1.043 1.608", "H -1.940 -1.660 1.943", "H -2.037 -0.828 4.820", "H -2.680 0.828 4.523", "H -3.324 -0.569 3.588", "H 1.444 1.098 0.740", "H 1.251 -2.452 -2.980", "H 0.247 -0.088 -4.080", "H -1.160 -0.585 -4.513", "H 0.424 2.878 0.111", "H 1.373 4.031 0.548"], "saddle 2": ["O -0.474 1.623 -3.040", "Si -1.079 1.042 -1.473", "N -1.321 -0.526 -2.214", "Si -1.016 -0.971 -3.846", "N 0.429 1.435 -0.677", "Si 1.910 1.822 -1.456", "N -1.826 0.414 0.216", "Si -3.570 0.254 0.338", "O -2.354 2.190 -1.440", "C 1.935 -3.534 1.666", "N 1.678 -2.120 1.243", "C 2.969 -1.358 1.226", "C 1.076 -2.108 -0.131", "C 0.732 -1.474 2.210", "O -1.071 1.893 2.119", "O -2.028 3.993 0.690", "O 1.521 2.148 2.718", "H -0.414 2.581 -3.145", "H -1.640 -1.290 -1.625", "H 0.404 -0.855 -4.277", "H -1.374 -2.416 -3.963", "H -1.841 -0.249 -4.851", "H 0.484 1.330 0.332", "H 1.901 3.115 -2.192", "H 2.386 0.783 -2.409", "H 2.948 1.939 -0.393", "H -1.382 -0.477 0.451", "H -3.873 -0.790 1.356", "H -4.173 1.524 0.799", "H -4.216 -0.163 -0.930", "H -2.466 2.670 -2.273", "H 2.631 -3.990 0.952", "H 0.981 -4.074 1.667", "H 2.370 -3.524 2.672", "H 3.647 -1.839 0.512", "H 2.761 -0.327 0.919", "H 3.398 -1.376 2.235", "H 1.775 -2.597 -0.820", "H 0.908 -1.068 -0.429", "H 0.125 -2.652 -0.099", "H 1.187 -1.492 3.207", "H -0.208 -2.038 2.207", "H 0.556 -0.442 1.890", "H -1.571 1.624 2.903", "H -1.452 1.162 1.188", "H -1.680 3.310 1.321", "H -2.199 3.455 -0.113", "H 0.551 2.028 2.499", "H 1.965 1.419 2.262"], "intermediate 2": ["O -0.935 0.384 -2.926", "Si -1.436 0.060 -1.279", "N -0.778 -1.547 -1.382", "Si -0.142 -2.292 -2.798", "N -0.513 1.377 -0.620", "Si 0.422 2.486 -1.545", "N -2.102 -0.372 0.610", "Si -3.569 -1.381 0.718", "O -3.097 0.310 -1.572", "C 1.737 -1.153 1.649", "N 2.921 -0.658 0.875", "C 4.150 -1.400 1.305", "C 2.686 -0.882 -0.589", "C 3.105 0.808 1.134", "O -2.656 1.953 2.037", "O -4.020 2.586 -0.133", "O -0.136 2.071 2.602", "H -1.461 1.007 -3.444", "H -0.713 -2.117 -0.542", "H 0.236 -3.681 -2.406", "H -1.118 -2.405 -3.913", "H 1.087 -1.657 -3.343", "H -0.497 1.541 0.385", "H -0.364 3.243 -2.556", "H 1.580 1.880 -2.255", "H 0.978 3.482 -0.587", "H -1.336 -0.802 1.137", "H -3.529 -2.102 2.016", "H -4.757 -0.506 0.693", "H -3.607 -2.377 -0.371", "H -3.340 0.389 -2.505", "H 1.598 -2.219 1.432", "H 0.860 -0.581 1.333", "H 1.929 -0.999 2.717", "H 3.994 -2.469 1.115", "H 5.002 -1.029 0.723", "H 4.308 -1.220 2.375", "H 3.545 -0.487 -1.144", "H 1.766 -0.362 -0.876", "H 2.580 -1.959 -0.761", "H 3.970 1.157 0.559", "H 3.273 0.953 2.208", "H 2.197 1.332 0.818", "H -3.215 1.728 2.794", "H -2.309 0.528 1.136", "H -3.533 2.381 0.726", "H -3.774 1.834 -0.708", "H -1.142 2.011 2.429", "H 0.153 1.156 2.728"], "saddle 3": ["O -1.351 -0.831 -3.355", "Si -1.434 -0.877 -1.665", "N -0.332 -2.186 -1.489", "Si 0.614 -2.929 -2.728", "N -0.963 0.726 -1.257", "Si -0.169 1.825 -2.321", "N -1.520 -1.087 0.874", "Si -2.639 -2.296 1.443", "O -3.056 -1.174 -1.382", "C 2.814 1.810 0.680", "N 2.572 0.464 1.293", "C 1.505 0.581 2.340", "C 2.125 -0.494 0.229", "C 3.837 -0.037 1.919", "O -2.128 1.699 1.393", "O -4.254 1.084 -0.046", "O -0.562 3.771 1.270", "H -1.971 -0.253 -3.819", "H -0.103 -2.494 -0.549", "H 1.481 -1.972 -3.464", "H 1.495 -3.920 -2.056", "H -0.201 -3.651 -3.739", "H -1.193 1.086 -0.328", "H -1.010 2.269 -3.466", "H 1.076 1.250 -2.895", "H 0.199 3.032 -1.537", "H -0.556 -1.235 1.178", "H -2.537 -3.522 0.616", "H -2.361 -2.700 2.851", "H -4.014 -1.755 1.389", "H -3.549 -1.465 -2.163", "H 1.876 2.166 0.240", "H 3.585 1.708 -0.094", "H 3.149 2.496 1.467", "H 1.848 1.282 3.109", "H 0.589 0.951 1.866", "H 1.334 -0.412 2.773", "H 1.204 -0.111 -0.221", "H 1.941 -1.469 0.694", "H 2.917 -0.573 -0.525", "H 4.148 0.674 2.694", "H 4.605 -0.113 1.140", "H 3.640 -1.021 2.360", "H -2.307 1.599 2.339", "H -1.770 -0.115 1.146", "H -3.936 0.298 -0.531", "H -3.463 1.342 0.529", "H -1.173 2.951 1.304", "H -0.001 3.629 0.494"], "the products' complex": ["O 1.309 0.739 0.316", "Si 0.717 -0.448 1.214", "N -0.531 0.182 2.245", "Si -1.527 -0.609 3.405", "N 1.879 -1.189 2.273", "Si 2.451 -0.594 3.783", "N 1.479 -2.081 -2.087", "Si 3.058 -2.692 -1.695", "O 0.809 3.255 0.929", "C -1.908 -0.137 -2.407", "N -2.705 0.763 -1.510", "C -3.868 1.325 -2.270", "C -1.833 1.884 -1.028", "C -3.205 -0.020 -0.334", "O 1.473 0.940 -2.297", "O 3.935 1.111 0.388", "O 0.089 -1.681 0.298", "H 1.003 2.291 0.721", "H -0.815 1.133 2.007", "H -2.938 -0.757 2.948", "H -1.577 0.133 4.694", "H -0.979 -1.965 3.651", "H 2.303 -2.056 1.945", "H 3.762 -1.221 4.095", "H 1.536 -0.882 4.924", "H 2.618 0.883 3.743", "H 1.447 -1.096 -2.384", "H 3.634 -1.810 -0.652", "H 2.903 -4.069 -1.165", "H 4.012 -2.741 -2.838", "H 1.400 3.472 1.664", "H -2.564 -0.941 -2.762", "H -1.534 0.454 -3.250", "H -1.075 -0.551 -1.830", "H -3.484 1.887 -3.129", "H -4.433 1.985 -1.602", "H -4.497 0.493 -2.608", "H -2.421 2.514 -0.350", "H -1.499 2.463 -1.897", "H -0.971 1.457 -0.505", "H -3.791 0.649 0.306", "H -2.341 -0.408 0.215", "H -3.829 -0.842 -0.704", "H 1.389 0.856 -1.296", "H 2.382 1.238 -2.441", "H 4.323 0.247 0.191", "H 2.945 0.943 0.384", "H 0.920 -2.644 -2.730", "H 0.550 -1.862 -0.567"], "saddle 4": ["O -1.354 1.882 -2.618", "Si -0.959 0.404 -1.843", "N -1.793 -0.032 -0.366", "Si -3.000 -1.246 -0.222", "N 0.324 1.465 -0.835", "Si 1.315 2.617 -1.718", "N 0.314 -0.614 -2.482", "Si 0.162 -1.861 -3.655", "O -0.677 2.842 1.028", "C 1.084 -1.977 0.711", "N 1.166 -1.671 2.177", "C -0.061 -2.190 2.863", "C 1.258 -0.188 2.378", "C 2.381 -2.329 2.757", "O 1.678 3.336 2.203", "O -2.438 3.762 -0.842", "O -2.114 -0.527 -2.825", "H -1.916 1.778 -3.398", "H -1.465 0.357 0.514", "H -3.321 -1.366 1.230", "H -2.573 -2.596 -0.678", "H -4.278 -0.932 -0.917", "H -0.225 2.128 0.113", "H 2.610 2.769 -1.000", "H 1.622 2.190 -3.104", "H 0.652 3.940 -1.753", "H 0.932 0.825 -0.316", "H -0.686 -3.013 -3.248", "H -0.322 -1.407 -4.986", "H 1.536 -2.407 -3.868", "H 1.256 -0.488 -2.122", "H 1.978 -1.577 0.220", "H 1.032 -3.065 0.586", "H 0.185 -1.503 0.305", "H -0.938 -1.694 2.431", "H 0.016 -1.964 3.934", "H -0.118 -3.273 2.704", "H 0.354 0.277 1.970", "H 1.338 0.014 3.452", "H 2.145 0.182 1.851", "H 3.267 -1.937 2.245", "H 2.297 -3.412 2.602", "H 2.425 -2.099 3.828", "H 0.789 3.155 1.779", "H 2.247 2.620 1.885", "H -2.128 3.152 -1.546", "H -1.168 2.276 1.641", "H -2.974 -0.116 -2.981", "H -1.853 3.511 -0.081"], "intermediate 3": ["O 0.870 -0.549 -3.313", "Si 0.443 -0.909 -1.704", "N -1.136 -0.409 -1.180", "Si -2.485 -1.433 -0.893", "N 1.094 1.006 -1.360", "Si 2.567 1.522 -2.215", "N 1.656 -1.478 -0.591", "Si 2.044 -3.120 -0.245", "O -1.008 2.683 -1.940", "C -0.317 -1.224 2.475", "N -0.107 0.172 2.980", "C -0.518 0.253 4.419", "C -0.934 1.125 2.170", "C 1.341 0.535 2.854", "O -3.069 2.619 -0.340", "O -0.918 1.472 -4.288", "O -0.036 -2.562 -2.016", "H 0.875 -1.313 -3.906", "H -1.309 0.583 -1.030", "H -3.586 -0.564 -0.386", "H -2.241 -2.483 0.130", "H -2.999 -2.124 -2.107", "H 0.305 1.681 -1.607", "H 3.198 2.610 -1.425", "H 3.528 0.406 -2.324", "H 2.197 2.048 -3.544", "H 1.206 1.125 -0.348", "H 0.940 -3.897 0.379", "H 2.530 -3.894 -1.417", "H 3.157 -3.085 0.747", "H 2.194 -0.805 -0.052", "H -0.007 -1.263 1.425", "H 0.292 -1.907 3.078", "H -1.380 -1.472 2.571", "H -1.579 -0.012 4.493", "H -0.353 1.278 4.771", "H 0.094 -0.453 4.994", "H -1.988 0.837 2.262", "H -0.778 2.139 2.556", "H -0.618 1.057 1.125", "H 1.628 0.464 1.799", "H 1.930 -0.169 3.454", "H 1.478 1.559 3.220", "H -2.270 2.641 -0.972", "H -3.418 1.718 -0.406", "H -0.982 1.981 -3.419", "H -0.684 3.594 -1.983", "H -0.547 -2.727 -2.819", "H -0.302 0.744 -4.070"]}, "run_times": ["search by a learned potential (OrbMol-v2) plus a model of solvation (49 atoms): 1,516 s on 32 vCPUs (Intel Xeon).", "convergence of saddles, with the descents to their ends, by B3LYP-D4 in C-PCM water, in PySCF, 5 runs (49 atoms): 2,268 to 3,995 s each on 16 vCPUs (AMD EPYC, Intel Xeon).", "relaxation of the lowest candidates by B3LYP-D4 in C-PCM water, in PySCF, 6 runs (49 atoms): 417 to 2,503 s each on 16 vCPUs (AMD EPYC, Intel Xeon).", "vibrations by B3LYP-D4 in C-PCM water, in PySCF, 27 runs (49 atoms): 937 to 2,875 s each on 32 vCPUs (AMD EPYC, Intel Xeon).", "def2-TZVPD single points in PySCF, in four functionals in SMD water, and in ωB97M-V also in C-PCM and a vacuum, 10 runs (49 atoms): 1,250 to 1,871 s each on 16 vCPUs (AMD EPYC, Intel Xeon).", "search by a learned potential (OrbMol-v2) plus a model of solvation, 3 runs (17 to 28 atoms): 182 to 2,044 s each on 16 vCPUs (AMD EPYC, Intel Xeon).", "relaxation of the lowest candidates by B3LYP-D4 in C-PCM water, in PySCF, 3 runs (17 to 28 atoms): 159 to 419 s each on 8 vCPUs (AMD EPYC, Intel Xeon).", "vibrations by B3LYP-D4 in C-PCM water, in PySCF, 3 runs (17 to 28 atoms): 153 to 659 s each on 16 vCPUs (AMD EPYC).", "search by a learned potential (OrbMol-v2) plus a model of solvation, 2 runs (3 to 7 atoms): 10 to 22 s each on 4 vCPUs (AMD EPYC).", "relaxation of the lowest candidates by B3LYP-D4 in C-PCM water, in PySCF, 2 runs (3 to 7 atoms): 17 to 19 s each on 4 vCPUs (AMD EPYC).", "vibrations by B3LYP-D4 in C-PCM water, in PySCF, 2 runs (3 to 7 atoms): 7 to 32 s each on 4 vCPUs (AMD EPYC).", "def2-TZVPD single points in PySCF, in four functionals in SMD water, and in ωB97M-V also in C-PCM and a vacuum, 5 runs (3 to 28 atoms): 18 to 758 s each on 4 vCPUs (AMD EPYC)."]}